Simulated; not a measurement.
{"formula": "BiPO4", "space_group": "P2_1/c", "property": "point defect", "of": {"defect": "O vacancy", "site": ["O", "4e", 0.4072, 0.2042, 0.1155]}, "method": {"name": "r²SCAN supercell at one k-point, searched from several starting structures in PBEsol, corrected for its size, and set against HSE06's band edges", "program": "VASP 6.6.1, with our DFT code for the band edges and the permittivity, and pydefect 0.10.1 for the correction", "known_error": "Seven anion vacancies' levels were 0.6 eV from measured ones on average; formation energies were 0.5 eV off for Schottky and Frenkel pairs, nearly all in halides, and a like calculation of neutral oxygen vacancies was 0.8 eV off."}, "notes": ["In such a compound of Bi, HSE06's gap may be too wide as well as too narrow, and the levels' depths err with it. The edges' error also passes into the formation energies of charged states, and of those with a shallow or localised carrier.", "The remaining notes are on the crystal's structure and ground state.", "With spin–orbit coupling a gap in r²SCAN is usually too narrow, so it needn't be nearer the real one than the gap without."], "caution": "Some of these results are doubtful; see the notes after them.", "values": {"host_band_gap_eV": 5.33, "stable_charges": [2, 0], "further_charges_may_be_stable": true, "transition_levels": [{"charges": "+2/0", "above_valence_band_eV": 3.17, "below_conduction_band_eV": 2.16}], "formation_energy_with_fermi_level_at_valence_band_top_eV": {"+2": -4.9, "+1": -1.25, "0": 1.43}, "formation_energy_with_fermi_level_in_mid_gap_eV": 0.43, "growth_for_these_energies": {"favours_the_defect": "most", "chemical_potentials_from_elements_at_0_K_eV": {"O": -3.07}, "in_equilibrium_with": ["elemental Bi", "solid Bi₂P₄O₁₃ from the Materials Project"]}, "opposite_growth": {"chemical_potentials_from_elements_at_0_K_eV": {"O": -1.1}, "in_equilibrium_with": ["O₂ gas at 1000 K and 1 bar"], "adds_to_formation_energy_eV": 1.97}, "capture_of_a_carrier": {"charge_before": 0, "captures": "hole", "zero_phonon_line_eV": 2.68, "relaxation_energy_eV": 1.42, "mean_phonon_energy_meV": 65, "huang_rhys_factor": 21.8, "classical_barrier_to_nonradiative_capture_eV": 0.28, "emission_peak_if_radiative_eV": 1.26, "emission_width_at_300_K_eV": 0.78}}, "structure": {"cell": {"a": 6.486, "b": 6.966, "c": 8.172, "beta": 126.43}, "sites": [["Bi", "4e", 0.1979, 0.1429, 0.2858], ["P", "4e", 0.315, 0.6623, 0.2018], ["O", "4e", 0.1418, 0.6577, 0.6233], ["O", "4e", 0.1814, 0.5067, 0.2393], ["O", "4e", 0.3542, 0.6014, 0.0376], ["O", "4e", 0.4072, 0.2042, 0.1155]], "relaxed_in": "r²SCAN", "starting_structure": "a calculated one from the Materials Project"}, "ground_state": {"method": "r²SCAN", "program": "our DFT code", "energy_above_hull_meV_per_atom": 0, "magnetic_order": "none"}, "notes_on_the_results": {"notes": ["Charges from +2 to 0 were calculated, in a supercell of 72 atoms whose images lie 9.5 Å apart. There, at one mean-value k-point, away from Γ, VASP relaxed eight defect structures with PBEsol, and then, with r²SCAN, the best at each charge that the defect held. A relaxation stops, often at its first step in the second functional, once it is predicted to gain under 4 meV more in the first or 8 meV in the second, and that gain is counted. One that runs out of steps may have up to 50 meV left. The size correction (after Kumagai and Oba) uses a static permittivity of 21 to 72 by axis. Of three sites it is on the one that is lowest at a charge of +2, by 0.25 and 1.48 eV in PBEsol. Its other charges were started only there, and on another site its levels may differ. Of the four sites that O has, only three were calculated.", "Aligned by the mean electrostatic potential, HSE06's valence-band top lies 0.70 eV below r²SCAN's, and its conduction-band bottom 0.23 eV above r²SCAN's, whose gap is 4.40 eV with the supercell's settings. These values leave out spin–orbit coupling, which narrows the ground state's gap by 0.70 eV. Unless it is said below, a deep level stays put while those edges move, so its depth changes by that edge's shift.", "The level (+2/0) takes more than one electron at once (negative U), and there the charge +1 lies 0.48 eV higher.", "At a charge of +2, its nearest P (at first 1.54 Å away) moves about 0.9 Å outwards. At a charge of 0, its nearest P (at first 1.54 Å away) moves about 0.15 Å inwards.", "At a charge of 0 the defect can capture a hole from the valence-band top, which frees 2.68 eV. The atoms then move, by 4.3 amu^½ Å in mass-weighted distance, and give 1.42 eV to phonons, so the emission peaks at 1.26 eV. Of that relaxation, 0.43 eV is the correction for the cell's size, mostly for the ions' polarisation beyond it. The motion and its forces are only those within the cell. By the forces that set off that motion, the phonons' mean energy is 65 meV, and so the Huang–Rhys factor is 22. That makes the band 0.72 eV wide at half its height in the cold, and 0.78 eV at 300 K. The two states' parabolas cross 0.28 eV up, which is the classical barrier to capture without light. Any error in HSE06's gap passes into these energies. This capture is at the level (+1/0), 2.68 eV above the valence-band top and 2.65 eV below the conduction-band bottom. That isn't among the levels above, since the state at a charge of +1 misses being stable by 0.48 eV where it comes nearest. In that state, with one unpaired electron and 72% of the atoms' spin on one P and two O, its nearest P (at first 1.54 Å away) moves about 0.05 Å outwards. Stiff modes rule the phonons' mean energy, so the Huang–Rhys factor is a lower bound. The hole is taken from its band's edge, though by this method it first traps itself in this crystal, by 0.67 eV, which would lower the zero-phonon line by as much. In our tests in GaN, this method's emission peaks were 0.15 to 0.9 eV too low.", "No run was made at a negative charge, since the search stops where PBEsol shows no level of the defect's own for more electrons, so such a state isn't ruled out.", "O₂ is taken as no richer than at 1000 K and 1 bar, and all else is at 0 K. With the Fermi level less than 2.45 eV above the valence-band top its energy is below zero, so it would form until it had pushed the Fermi level back.", "The remaining notes are on the crystal's structure and ground state.", "Without spin–orbit coupling, a wide gap in r²SCAN of an oxide of Bi is typically within about 10% of the measured edge of absorption."]}, "run_times": {"this_property": ["Our DFT code, r²SCAN single point (24 atoms, 36 k-points): 11 s on 4 vCPUs (AMD EPYC).", "Our DFT code, HSE06 single point with band energies (24 atoms, 3×3×3 k-mesh, bands at 4 k-points): 81 s on 16 vCPUs (Intel Xeon).", "Our DFT code, r²SCAN single point with band energies (24 atoms, 72 k-points, bands at 4 k-points): 9 s on 16 vCPUs (Intel Xeon).", "Our DFT code, r²SCAN DFPT Γ-point phonons, permittivity and Born charges with their ground state (24 atoms, 36 k-points, further k-points of its own for the field's response): 58 s on 16 vCPUs (AMD EPYC).", "pydefect, finite-size charge corrections, 10 runs: 2 to 3 s each on 4 vCPUs, summing to 27 s.", "Its runs, timed or not, include those on the perfect crystal, and any on an element, but not those behind its hull of competing phases."]}}